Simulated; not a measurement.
{"formula": "Cu", "space_group": "P6_3/mmc", "property": "plasma frequency and Fermi velocity", "method": {"name": "r²SCAN", "program": "The DFT code and BoltzTraP2 26.3.1", "known_error": "In our tests on 28 metals, its plasma frequencies missed the measured ones by 13% in the median and were mostly too high, most of all in the magnets Fe and FeSn, at 1.7 and 2.6 times the measured."}, "notes": ["BoltzTraP2 interpolated the bands from 1524 irreducible k-points. The sums over the Fermi surface are at 300 K, without spin–orbit coupling. The plasma frequency is Drude's, unscreened. All electrons are taken to have one mean free path λ, which isn't calculated. Correlations that make electrons heavier are left out."], "caution": "The crystal's structure or ground state is in some doubt; see the notes after the results.", "values": {"plasma_frequency_eV": 8.99, "rms_fermi_velocity_1e5_m_per_s": 10.6, "resistivity_times_mean_free_path_1e-16_ohm_m2": 6.6, "lowest_plasma_frequency_eV": 8.86, "highest_plasma_frequency_eV": 9.23, "resistivity_times_mean_free_path_along_best_axis_1e-16_ohm_m2": 6.57, "resistivity_times_mean_free_path_along_worst_axis_1e-16_ohm_m2": 6.67}, "measured": ["Measured on Cu (phase not stated): plasma energy 8.8 eV (Drude model parameter).", "Measured on Cu (Fm-3m): plasma energy 9.04 eV (unscreened Drude value).", "Measured on Cu (Fm-3m): plasma energy 8.4 eV (300 K, infrared Drude fit)."], "structure": {"cell": {"a": 2.527, "c": 4.14}, "sites": [["Cu", "2c", "1/3", "2/3", 0.25]], "relaxed_in": "r²SCAN", "starting_structure": "a calculated one from the Open Quantum Materials Database"}, "ground_state": {"method": "r²SCAN", "program": "dft", "energy_above_hull_meV_per_atom": 9, "magnetic_order": "none"}, "notes_on_the_results": {"notes": ["The plasma frequency is 8.86 eV in the ab plane and 9.23 along c, with a root mean square of 8.99. On their own k-mesh, these sums have 0.32 states per eV and atom at the Fermi level.", "The resistivity times λ is 6.57 × 10⁻¹⁶ Ω m² in the ab plane and 6.67 along c, with a harmonic mean of 6.60.", "The remaining notes are on the crystal's structure and ground state.", "Another structure of this formula, a measured one (COD 9013014) in space group Fm-3m, lies 9 meV per atom below the crystal."]}, "run_times": {"this_property": ["r²SCAN single point with band energies, 5 runs (2 atoms, 2,560 k-points): from 6 s (bands at 222 k-points) to 9 s (bands at 1,524 k-points) on 4 vCPUs (AMD EPYC), summing to 34 s.", "BoltzTraP2, band interpolation and Boltzmann transport, 3 runs (2 atoms, 2 bands): from 7 s (222 irreducible k-points) to 21 s (1,524 irreducible k-points) on 4 vCPUs (Intel Xeon), summing to 35 s.", "Together these used 4.6 vCPU-minutes."]}}